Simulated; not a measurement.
{"formula": "HfZn2In", "space_group": "P4/mmm", "property": "optical response and colour of a metal", "method": {"name": "r²SCAN", "program": "dft", "known_error": "In our tests on 21 metals, its reflectance near 633 nm missed the measured one by 4 percentage points in the median, but by 19 to 28 in copper, TiN and AuAl₂, and in an earlier test by 38 in VN."}, "notes": ["The spectrum is that of independent particles, without local fields or spin–orbit coupling. The free electrons' damping isn't calculated, but taken as 0.1 eV. The transitions between bands are smeared by 0.1 eV, and their lifetimes, which would smooth peaks and dips, are left out.", "A reflectance is a flat surface's at normal incidence, and the colour is that of its mirror reflection in daylight. They and ε are means over polarisations. The film is free-standing and has that mean ε, and the sunlight is AM1.5G. The sphere is far smaller than the wavelength, and a value for a range is a mean over photon energy. The dip is the lowest clear local minimum from 390 to 750 nm, and its place is only rough.", "The lowest plasmon is taken as the first energy at which ε₁ rises through zero with an ε₂ under 2, or under 5 if that zero is sharp. The strongest peak of energy loss can lie far higher. Over 8 eV ε₁ often grazes zero, so the plasmon can be many eV wide, and another zero could have counted. Its energy hasn't been tested against measurement."], "values": {"unscreened_plasma_energy_of_free_electrons_eV": 5.11, "least_unscreened_plasma_energy_over_polarisations_eV": 4.95, "polarisation_of_plasmon_and_onset": "none, as they are those of the mean ε", "lowest_plasmon_eV": 13.56, "interband_onset_eV": null, "reflectance_percent": {"450 nm": 52, "550 nm": 54, "633 nm": 51, "650 nm": 49}, "permittivity_at_633_nm": {"ε1": 11, "ε2": 22}, "dip_in_reflectance": {"wavelength_nm": 720, "reflectance_percent": 44}, "interband_ε2": {"0.5 eV": 17, "0.75 eV": 18, "1 eV": 18, "1.25 eV": 19, "1.5 eV": 17, "2 eV": 23, "3 eV": 17, "5 eV": 14}, "colour_CIELAB": {"L*": 78, "a*": -2, "b*": 2, "C*": 3}, "sunlight_absorbed_by_an_opaque_piece_percent": 46, "daylight_through_a_10_nm_film_percent": 19, "width_of_hyperbolic_range_eV": 0.0, "absorption_of_a_small_sphere_in_water_um2_per_um3": {"400 to 700 nm": 12, "700 to 1350 nm": 6.7}, "mean_interband_ε2_from_800_to_2500_nm": 18}, "structure": {"cell": {"a": 4.177, "c": 4.063}, "sites": [["Hf", "1a", 0, 0, 0], ["Zn", "2e", 0, 0.5, 0.5], ["In", "1c", 0.5, 0.5, 0]], "relaxed_in": "r²SCAN", "starting_structure": "a calculated one, made by putting other elements into a structure from the Materials Project or the Crystallography Open Database and relaxing it with the learned potential PET-OMat"}, "ground_state": {"method": "r²SCAN", "program": "dft", "energy_above_hull_meV_per_atom": 0, "magnetic_order": "none"}, "notes_on_the_results": {"notes": ["The free electrons' plasma energy is 5.11 eV (5.0 across c and 5.4 along c). The mean ε₁ first rises through zero at 1.14 eV, but with an ε₂ of 20 that is too damped to count as a plasmon. The lowest zero that is sharp, or has little loss, is the plasmon at 13.56 eV.", "Up to 8 eV, the mean ε₂ of the transitions between bands has local peaks of 18 at 1.2 eV and 24 at 2.1 eV. It is already over 1 at 0.3 eV, the lowest energy that is looked at, so no onset is given. A clear window, in which it stays under 1 just above the plasmon, is looked for only where the plasmon lies under 5 eV.", "Between 0.5 and 5 eV, a small sphere of it in water absorbs with its most prominent peak at 1.60 eV, where its cross-section for each volume is 8.3 μm² per μm³ and ε is 4.3 + 14i for the polarisation that absorbs most. By 5 eV that cross-section has risen further, to 39. The sphere's plasmon needs ε₁ near −3.5 and a small ε₂.", "From 3.65 eV to 4.88 eV, ε₁ is negative for one polarisation and positive for another, and that is the widest of several such stretches. But to count as hyperbolic it has to be larger in size than ε₂ in both, and no such range is 0.05 eV wide. Within that stretch it comes nearest at 3.72 eV, where ε is −0.69 + 12i across c and 0.62 + 11i along c."]}, "run_times": {"this_property": ["r²SCAN single point with independent-particle optics (4 atoms, 864 k-points, 27 empty bands): 2.8 min on 4 vCPUs (AMD EPYC)."]}}